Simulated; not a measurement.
{"formula": "Rb2K3NaI6", "space_group": "C2/m", "property": "electric field gradients and quadrupole couplings", "method": {"name": "r²SCAN+rVV10", "program": "dft", "known_error": "In our tests on 74 crystals, 83 quadrupole couplings of various elements lay typically 10% from the measured ones, and within 25% four times in five, though small ones can be far off."}, "notes": ["The gradients are for atoms at rest. Vzz is the tensor's principal value of largest size. A coupling is the size of eQVzz/h, for the isotope's tabulated quadrupole moment Q (Stone, IAEA, INDC(NDS)-0833, 2021). A site's number counts its element's sites in the structure's order.", "Spin–orbit coupling is left out, which can move the gradients at and beside I. In our tests it moved some heavy elements' by next to nothing, and Bi's in Bi₂Se₃ by over half.", "The remaining notes are on the crystal's structure and ground state.", "The gap of a halide in r²SCAN+rVV10 is typically 25 to 35% too narrow, by our tests.", "With spin–orbit coupling a gap in r²SCAN+rVV10 is usually too narrow, so it needn't be nearer the real one than the gap without."], "values": {"sites": {"Rb": {"Vzz_1e21_V_per_m2": 0.5, "asymmetry": 0.11, "isotope": "87Rb", "quadrupole_coupling_size_MHz": 1.63, "highest_NQR_line_MHz": 0.816}, "K1": {"Vzz_1e21_V_per_m2": 0.98, "asymmetry": 0.62, "isotope": "39K", "quadrupole_coupling_size_MHz": 1.43, "highest_NQR_line_MHz": 0.762}, "K2": {"Vzz_1e21_V_per_m2": -0.43, "asymmetry": 0.74, "isotope": "39K", "quadrupole_coupling_size_MHz": 0.623, "highest_NQR_line_MHz": 0.339}, "Na": {"Vzz_1e21_V_per_m2": -0.091, "asymmetry": 0.31, "isotope": "23Na", "quadrupole_coupling_size_MHz": 0.228, "highest_NQR_line_MHz": 0.116}, "I1": {"Vzz_1e21_V_per_m2": 4.44, "asymmetry": 0.67, "Vzz_axis": "along its bonds to K and Na", "isotope": "127I", "quadrupole_coupling_size_MHz": 73.9, "highest_NQR_line_MHz": 20.6}, "I2": {"Vzz_1e21_V_per_m2": 4.38, "asymmetry": 0.43, "Vzz_axis": "along its bonds to K and Na", "isotope": "127I", "quadrupole_coupling_size_MHz": 72.9, "highest_NQR_line_MHz": 21.1}}}, "structure": {"cell": {"a": 8.62, "b": 14.911, "c": 8.564, "beta": 109.67}, "sites": [["Rb", "4g", 0, 0.1651, 0], ["K", "2c", 0, 0, 0.5], ["K", "4h", 0, 0.3274, 0.5], ["Na", "2b", 0, 0.5, 0], ["I", "4i", 0.2731, 0, 0.2504], ["I", "8j", 0.2389, 0.3433, 0.2485]], "relaxed_in": "r²SCAN+rVV10", "starting_structure": "a calculated one from the Alexandria database"}, "ground_state": {"method": "r²SCAN+rVV10", "program": "dft", "energy_above_hull_meV_per_atom": 15, "magnetic_order": "none"}, "notes_on_the_results": {"notes": ["By Löwdin's projections, I1's p orbital along the axis of Vzz holds 1.91 electrons, and the two across it 1.92 each on average; I2's p orbital along the axis of Vzz holds 1.91 electrons, and the two across it 1.92 each on average. These counts move charge from anions to cations, so they compare only between sites with like neighbours, and to about 0.03 electron. In our tests an imbalance of under 0.2 electron followed the gradient poorly."]}, "run_times": {"this_property": ["r²SCAN+rVV10 single point with electric field gradients (12 atoms, 100 k-points): 7 s on 16 vCPUs (AMD EPYC).", "r²SCAN+rVV10 single point (12 atoms, 100 k-points): 27 s on 16 vCPUs (Intel Xeon).", "Together these used 9.1 vCPU-minutes."]}}